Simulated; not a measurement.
{"formula": "Li8CeS6", "space_group": "R-3", "property": "relaxed structure and formation energy", "method": {"name": "r²SCAN", "program": "dft", "known_error": "On compounds other than oxides and halides in our tests, it missed measured formation enthalpies by 0.06 eV per atom and volumes by 1.6% on average. Its competing phases and elements may have used any of our builds. Put on one zero, their energies agreed within 0.13 meV per atom in nine of ten, but about one magnetic run in fifty ended in another state."}, "notes": ["A learned potential took the relaxation's first steps, and DFT finished it. No distortion of lower symmetry was looked for, except any that an order of spins or orbitals brings, so the crystal may be unstable against one.", "The hull is built from a list of measured and predicted phases of these elements, in the same method. Most of those were relaxed by a learned potential and then loosely by DFT, which in a few left the potential's cell as it was.", "A label such as Li1 counts that element's sites, in the structure's order.", "The formation energy is relative to bcc Li, fcc Ce and orthorhombic S₈.", "Our list of phases has no other structure of this formula, so none was compared.", "r²SCAN leaves the 4f electron of trivalent Ce at the Fermi level, which can make an insulator a metal. A partly filled 4f shell has several states in r²SCAN, and a calculation can end in one that is up to 0.1 eV per atom above the lowest.", "The gap in r²SCAN is typically 20 to 30% too narrow, by our tests."], "caution": "Some of these results are doubtful; see the notes after them.", "values": {"formation_energy_eV_per_atom": -1.612, "energy_above_hull_meV_per_atom": 9, "cohesive_energy_eV_per_atom": 3.9, "band_gap_eV": 1.52, "gap_is_direct": true, "least_direct_gap_eV": 1.52, "density_g_per_cm3": 2.46, "volume_Å3_per_atom": 17.44, "magnetic_order": "none", "dimensions_of_bonding": 3, "is_polar": false, "nearest_neighbours_Å": {"Li–S": 2.39, "Ce–S": 2.72}, "neighbours": {"Li1": "6 S (3 at 2.73 and 3 at 2.87 Å) [LiS₆ octahedron]", "Li2": "4 S at 2.39 to 2.48 Å [LiS₄ tetrahedron, angles 104 to 115°]", "Ce": "6 S at 2.72 Å [CeS₆ octahedron]", "S": "6 Li at 2.39 to 2.87 Å and 1 Ce at 2.72 Å"}, "shortest_distances_of_other_pairs_Å": {"Li–Li": 2.83, "Li–Ce": 3.36}, "lowest_mixture_of_other_formulas": [{"formula": "Li2S", "space_group": "Fm-3m", "share_of_atoms": 0.8, "formation_energy_eV_per_atom": -1.511, "structure_is_from": "the Materials Project"}, {"formula": "Ce3S5", "space_group": "Pnma", "share_of_atoms": 0.133, "formation_energy_eV_per_atom": -2.314, "structure_is_by_analogy": true}, {"formula": "CeS3", "space_group": "P2_1/m", "share_of_atoms": 0.067, "formation_energy_eV_per_atom": -1.567, "structure_is_by_analogy": true}], "energy_above_that_mixture_meV_per_atom": 9}, "structure": {"cell": {"a": 6.846, "c": 19.334}, "sites": [["Li", "6c", 0, 0, 0.3376], ["Li", "18f", 0.0079, 0.351, 0.8769], ["Ce", "3a", 0, 0, 0], ["S", "18f", 0.0052, 0.3268, 0.0817]], "relaxed_in": "r²SCAN", "before_relaxation": {"source": "a calculated one from the Alexandria database", "space_group": "R-3", "cell": {"a": 6.872, "c": 19.363}, "sites": [["Li", "6c", 0, 0, 0.3374], ["Li", "18f", 0.0075, 0.3502, 0.877], ["Ce", "3a", 0, 0, 0], ["S", "18f", 0.0052, 0.327, 0.0814]]}}, "notes_on_the_results": {"notes": ["Through its 6 S, Li1 shares edges with 9 Li and 3 Ce, and corners with 12 Li (Li–S–Li 123 to 165°). Through its 4 S, Li2 shares edges with 5 Li and 1 Ce, and corners with 10 Li (Li–S–Li 104 to 165°) and 2 Ce. Through its 6 S, Ce shares edges with 12 Li, and corners with 12 Li.", "The relaxed crystal is itself among the listed phases, one from Alexandria.", "No moments survive from a start with parallel spins.", "The band gap is direct, at a point near k = (0.13, −0.12, 0.02). The conduction bands are as low at the zone-boundary point k = (0, 0.5, 1), to within 0.01 eV. Here k is in the reciprocal axes of the conventional cell.", "Its Ce comes out tetravalent, with no moment, which is doubtful in a compound without N, O, F or Cl: in our tests Ce was trivalent in all 30 such compounds that had a gap and a measured structure, though most of their formulas ask for that. So the real crystal, if it exists, may have moments on Ce, and then a narrower gap or none, whatever the method's usual error."]}, "run_times": {"relaxation_and_ground_state": ["The learned potential PET-MAD, first guess at the structure, which DFT may not use (15 atoms): 14 s on 4 vCPUs (Intel Xeon).", "r²SCAN single point, 2 runs (15 atoms): 8 s (196 k-points) and 9 s (50 k-points, spin-polarised) on 4 vCPUs (AMD EPYC).", "r²SCAN relaxation (15 atoms, 50 k-points, 5 steps): 5 s on 16 vCPUs (AMD EPYC).", "r²SCAN single point with band energies, 3 runs (15 atoms, 50 k-points): from 7 s (bands at 15 k-points) to 8 s (bands at 41 k-points) on 4 vCPUs (AMD EPYC), summing to 22 s.", "r²SCAN single point with band energies (15 atoms, 50 k-points, bands at 54 k-points): 7 s on 16 vCPUs (AMD EPYC).", "Together these used 6.7 vCPU-minutes."]}}